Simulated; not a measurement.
{"formula": "LaPdIn", "space_group": "P-62m", "property": "shifts of the vibrations at Γ with pressure", "method": {"name": "harmonic modes at Γ, from force constants by perturbation theory in r²SCAN, in cells with 2% less and more volume, with the shape and atoms relaxed", "program": "The DFT code, with our own scripts for the modes and their slopes", "known_error": "In our only test on a metal, Sb, the slope was nearly twice the measured one, while in 14 insulators without moments, half of 62 measured slopes, all under 10 cm⁻¹ per GPa, were met within 0.4."}, "notes": ["A Grüneisen parameter is −d ln ν/d ln V, and a slope is that times the frequency over the bulk modulus, both at zero pressure and 0 K.", "In our tests, two codes' Grüneisen parameters differed by up to 0.15 for lines above 170 cm⁻¹, and mostly by up to 0.4 for those from 90 to 150, and none under 90 was compared. For a line near 90 cm⁻¹ that pressure softens fast, they were −5.9 and −4.4.", "In our tests on 20 non-magnetic metals in r²SCAN, 1.5 times the k-points along each axis changed the highest line's Grüneisen parameter by 3% or less in 18, and by 10 and 14% in the other two.", "The k-points can move a metal's low modes far: in our tests a denser mesh raised one by half in one metal, and made a large imaginary one real in another."], "caution": "Some of these results are doubtful; see the notes after them.", "values": {"highest_mode_slope_cm-1_per_GPa": 4.2, "highest_mode_gruneisen_parameter": 2.1, "least_gruneisen_parameter_of_modes_from_50_cm-1": 1.3, "modes": [{"frequency_cm-1": 62, "symmetry": "E′", "allowed_in": "Raman and infrared", "gruneisen_parameter": 1.3, "slope_cm-1_per_GPa": 1.0, "kinetic_energy_and_motion": "Pd 58%, In 29%"}, {"frequency_cm-1": 81, "symmetry": "A2′", "allowed_in": "neither Raman nor infrared", "gruneisen_parameter": 1.7, "slope_cm-1_per_GPa": 1.7, "kinetic_energy_and_motion": "In 74%, La 26%"}, {"frequency_cm-1": 81, "symmetry": "E″", "allowed_in": "Raman", "gruneisen_parameter": 2.2, "slope_cm-1_per_GPa": 2.3, "kinetic_energy_and_motion": "La 95%"}, {"frequency_cm-1": 81, "symmetry": "A1′", "allowed_in": "Raman", "gruneisen_parameter": 2.0, "slope_cm-1_per_GPa": 2.0, "kinetic_energy_and_motion": "La 72%, In 28%"}, {"frequency_cm-1": 83, "symmetry": "E′", "allowed_in": "Raman and infrared", "gruneisen_parameter": 1.7, "slope_cm-1_per_GPa": 1.8, "kinetic_energy_and_motion": "Pd 49%, La 33%, In 18%"}, {"frequency_cm-1": 86, "symmetry": "A2″", "allowed_in": "infrared", "gruneisen_parameter": 1.6, "slope_cm-1_per_GPa": 1.7, "kinetic_energy_and_motion": "Pd 77%, In 23%"}, {"frequency_cm-1": 87, "symmetry": "A1″", "allowed_in": "neither Raman nor infrared", "gruneisen_parameter": 2.0, "slope_cm-1_per_GPa": 2.2, "kinetic_energy_and_motion": "Pd 100%"}, {"frequency_cm-1": 92, "symmetry": "E′", "allowed_in": "Raman and infrared", "gruneisen_parameter": 3.2, "slope_cm-1_per_GPa": 3.7, "kinetic_energy_and_motion": "Pd 58%, La 42%"}, {"frequency_cm-1": 95, "symmetry": "E′", "allowed_in": "Raman and infrared", "gruneisen_parameter": 3.0, "slope_cm-1_per_GPa": 3.6, "kinetic_energy_and_motion": "Pd 70%, La 18%"}, {"frequency_cm-1": 108, "symmetry": "E″", "allowed_in": "Raman", "gruneisen_parameter": 1.9, "slope_cm-1_per_GPa": 2.5, "kinetic_energy_and_motion": "In 95%"}, {"frequency_cm-1": 112, "symmetry": "A2″", "allowed_in": "infrared", "gruneisen_parameter": 2.4, "slope_cm-1_per_GPa": 3.3, "kinetic_energy_and_motion": "La 57%, Pd 37%"}, {"frequency_cm-1": 125, "symmetry": "E′", "allowed_in": "Raman and infrared", "gruneisen_parameter": 2.4, "slope_cm-1_per_GPa": 3.7, "kinetic_energy_and_motion": "In 56%, Pd 29%"}, {"frequency_cm-1": 132, "symmetry": "E′", "allowed_in": "Raman and infrared", "gruneisen_parameter": 2.0, "slope_cm-1_per_GPa": 3.2, "kinetic_energy_and_motion": "In 52%, La 41%"}, {"frequency_cm-1": 138, "symmetry": "A2′", "allowed_in": "neither Raman nor infrared", "gruneisen_parameter": 1.7, "slope_cm-1_per_GPa": 2.9, "kinetic_energy_and_motion": "La 74%, In 26%"}, {"frequency_cm-1": 144, "symmetry": "A1′", "allowed_in": "Raman", "gruneisen_parameter": 2.0, "slope_cm-1_per_GPa": 3.6, "kinetic_energy_and_motion": "In 72%, La 28%"}, {"frequency_cm-1": 158, "symmetry": "A2″", "allowed_in": "infrared", "gruneisen_parameter": 2.1, "slope_cm-1_per_GPa": 4.2, "kinetic_energy_and_motion": "Pd 57%, In 39%"}], "bulk_modulus_GPa": 80, "percent_change_of_axes_for_1_percent_of_volume": {"a": 0.37, "c": 0.26}}, "structure": {"cell": {"a": 7.789, "c": 4.147}, "sites": [["La", "3f", 0.4146, 0, 0], ["Pd", "1a", 0, 0, 0], ["Pd", "2d", "1/3", "2/3", 0.5], ["In", "3g", 0.7552, 0, 0.5]], "relaxed_in": "r²SCAN", "starting_structure": "a calculated one from the Open Quantum Materials Database"}, "ground_state": {"method": "r²SCAN", "program": "dft", "energy_above_hull_meV_per_atom": 0, "magnetic_order": "none"}, "notes_on_the_results": {"notes": ["If it's really a metal, free electrons largely hide the infrared lines.", "A separate calculation of its harmonic spectrum, by frozen waves, found no imaginary mode at its own wavevectors."]}, "run_times": {"this_property": ["r²SCAN relaxation in a fixed cell, 5 runs (9 atoms, 588 k-points): from 13 s (1 step) to 21 s (2 steps) on 16 vCPUs (AMD EPYC), summing to 83 s.", "r²SCAN DFPT Γ-point phonons with their ground state, 3 runs (9 atoms, 588 k-points): 15 to 19 min each on 16 vCPUs (AMD EPYC), summing to 50 min.", "Together these used 14 vCPU-hours."]}}